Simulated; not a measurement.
{"formula": "BaHo2PdO5", "space_group": "P4/mbm", "property": "vacancy", "of": {"defect": "Pd vacancy", "charge": 0}, "method": {"name": "r²SCAN supercell, relaxed in a fixed cell", "program": "our DFT code", "known_error": "In 25 pure metals the vacancy's energy was 0.3 eV from the measured one on average and up to 1.1 eV off, and five vacancies other than O's in compounds with a gap were 0.2 to 1.1 eV too low; no alloy or metallic compound was checked, and of magnetic compounds only two oxides, whose O vacancies were 0.3 and 0.9 eV too high."}, "notes": ["It is in a supercell of 72 atoms that repeats every 10.9 Å.", "The 4f electrons of Ho are held in the core, so a vacancy's electrons or holes can't change their number here. If they do in the real crystal, the vacancy takes less energy.", "In the compound the chemical potential of Pd is at most its element's, and wherever it is lower, the vacancy costs less by as much.", "Only the neutral defect was calculated, though in a crystal with a gap a charged one may cost less.", "The remaining notes are on the crystal's structure and ground state.", "Ho is calculated as trivalent, with its 4f electrons held in the core, so their moment and levels are left out. Its PAW file is pslibrary's, regenerated with an added f projector that was set by agreement with VASP.", "The gap in r²SCAN is usually too narrow, but the 4f levels that are left out, above all Pr's and Tb's, can really lie inside a wide gap, and make the real one narrower still."], "caution": "Some of these results are doubtful; see the notes after them.", "structure": {"cell": {"a": 6.48, "c": 5.847}, "sites": [["Ba", "2a", 0, 0, 0], ["Ho", "4h", 0.1731, 0.6731, 0.5], ["Pd", "2d", 0, 0.5, 0], ["O", "2b", 0, 0, 0.5], ["O", "8k", 0.3592, 0.8592, 0.2603]], "relaxed_in": "r²SCAN", "starting_structure": "a measured one from the Crystallography Open Database"}, "values": {"formation_energy_with_its_atom_put_in_its_element_eV": 3.12, "the_same_with_no_atom_moved_eV": 3.93, "element_as": "fcc Pd (space group Fm-3m, ferromagnetic in r²SCAN, unlike the real metal; the moments lower that metal by about 10 meV per Pd atom)", "change_of_net_moment_without_4f_moments_muB": 2.0}, "ground_state": {"method": "r²SCAN", "program": "our DFT code", "energy_above_hull_meV_per_atom": 3, "magnetic_order_without_4f_moments": "none"}, "notes_on_the_results": {"notes": ["Relaxing moves the nearest atoms: 4 O by 0.09 Å outwards.", "The crystal's gap in r²SCAN is 2.47 eV, and the vacancy leaves 2.0 holes in the valence band or near it. Electrons or holes crowd the band of so small a cell, and an estimate of that, 0.10 eV, has been taken off the energy. Even so, the vacancy's energy can lie 0.5 eV from a lone one's.", "Many real oxides, nitrides and halides trap a hole on one or two anions beside a cation's vacancy, and a functional without exact exchange tends to spread it. So such a vacancy's empty levels may lie much deeper in the gap, and nothing here shows that it is a shallow acceptor.", "A learned potential (PET-OMat) gave DFT its first guess, and found no other low minimum by pushing the atoms around this vacancy. Two further starting structures for DFT had a new bond between two of the vacancy's anions. Those gave no clearly lower form. Also relaxed: the same site from a starting structure with bonded anions, 0.22 eV higher (its largest move is O's 0.54 Å and its shortest new contact is O–O at 1.50 Å); the same site from a starting structure with bonded anions, 0.93 eV higher (its largest move is O's 0.89 Å and its shortest new contact is O–O at 1.50 Å)."]}, "run_times": {"this_property": ["The learned potential PET-OMat, relaxations of a supercell with a vacancy (71 atoms, 1 defect position): 25 s on 16 vCPUs (Intel Xeon).", "Our DFT code, r²SCAN relaxation in a fixed cell, 5 runs (2×2×2 k-mesh): from 22 s (72 atoms, 5 steps) to 41 s (71 atoms, spin-polarised, 3 steps) on 16 vCPUs (AMD EPYC), summing to 2.6 min.", "Our DFT code, r²SCAN single point, 11 runs (71 atoms): from 28 s to 60 s (both of those: 2×2×2 k-mesh, spin-polarised) on 16 vCPUs (AMD EPYC), summing to 7.0 min.", "Our DFT code, r²SCAN single point, 2 runs (18 atoms): 10 s (32 k-points) and 14 s (108 k-points) on 4 vCPUs (AMD EPYC).", "Together these used 2.7 vCPU-hours.", "Its runs, timed or not, include those on the perfect crystal, but not any shared ones behind its element's energy."]}}